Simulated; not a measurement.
{"formula": "CeAgPa2O8", "space_group": "F222", "property": "orbital make-up of the electronic states", "method": {"name": "r²SCAN, with Löwdin's projections of the states", "program": "our DFT code", "known_error": "In our tests on 61 crystals, our DFT code and VASP agreed within 0.05 eV on a centre and 1 point on a share nine times in ten, but another choice of orbitals often changes a share by 10 to 60% of itself, and typically moves a centre by 0.1 eV, or by 0.3 for an early metal's d and 0.7 for a metal's p."}, "notes": ["Our DFT code projects the states on free atoms' orbitals, made orthogonal by Löwdin's method, and our own script averages over energy, so counts and shares are approximate.", "A shell's centre is the mean energy of the middle 80% of its filled states, over all its element's atoms, and its marks are the means around their 10% and 90% points. Its count includes its share of the bonds, so a formally empty shell has one too.", "What a shell has below the lowest energy that is counted, as in the 2s bands of N, O and F, is left out, so its count can be short.", "Energies are from the valence-band top, and states are counted down to −12 eV. A shell may have gaps between its marks, so its centre is a mean and needn't be a level. Weight in a distant band can pull a mark far out, and the centre too.", "In reality the 5f states of Pa are much changed by spin–orbit coupling and by correlation, which are left out, so their figures are only a rough guide.", "The shares of the highest filled and the lowest empty state are means over any states that are degenerate with them. Those within 0.3 eV can differ, since a flatter band nearby can outweigh that state.", "The rest of the states lies in shells that aren't named, such as most elements' outer s, or in no orbital, as between the atoms. Most metals' empty p shells aren't projected on, so their neighbours' counts and shares take in part of that weight.", "The d shells of Ce and Pa are wide enough to take in part of the neighbours' states, so their weight in the filled states can be too high.", "These states are calculated without spin–orbit coupling, which would split Ce 4f.", "The remaining notes are on the crystal's structure and ground state.", "Few compounds of Pa have been made, so a missing competing phase is likelier than usual.", "r²SCAN can choose the wrong magnetic order, or give one to a crystal that really has none."], "caution": "The crystal's structure or ground state is in some doubt; see the notes after the results.", "values": {"filled_shells": {"Ag 4d": {"electrons_per_atom": 9.4, "centre_eV": -2.87, "lower_mark_eV": -4.8, "upper_mark_eV": -1.0}, "Ce 5d": {"electrons_per_atom": 1.3, "centre_eV": -3.82, "lower_mark_eV": -5.2, "upper_mark_eV": -1.8}, "Ce 4f": {"electrons_per_atom": 0.9, "centre_eV": -2.15, "lower_mark_eV": -3.8, "upper_mark_eV": -1.0}, "Pa 6d": {"electrons_per_atom": 1.5, "centre_eV": -4.19, "lower_mark_eV": -5.3, "upper_mark_eV": -2.1}, "Pa 5f": {"electrons_per_atom": 1.4, "centre_eV": -2.59, "lower_mark_eV": -4.2, "upper_mark_eV": -1.3}, "O 2p": {"electrons_per_atom": 4.6, "centre_eV": -2.94, "lower_mark_eV": -4.9, "upper_mark_eV": -1.3}}, "shares_within_0.3_eV_of_the_valence_band_top_percent": {"O 2p": 54, "Ag 4d": 31, "Pa 5f": 5, "Ce 4f": 4, "Pa 6d": 1, "Ce 5d": 1, "the rest": 3}, "shares_within_0.3_eV_of_the_conduction_band_bottom_percent": {"Ag 4d": 37, "O 2p": 37, "Ce 4f": 14, "Pa 5f": 6, "Pa 6d": 2, "Ce 5d": 1, "the rest": 4}, "shares_of_the_highest_filled_state_percent": {"O 2p": 58, "Ag 4d": 29, "Pa 5f": 4, "Ce 4f": 4, "Pa 6d": 1, "Ce 5d": 1, "the rest": 3}, "shares_of_the_lowest_empty_state_percent": {"Ag 4d": 42, "O 2p": 35, "Ce 4f": 9, "Pa 5f": 6, "Pa 6d": 2, "Ce 5d": 1, "the rest": 4}}, "structure": {"cell": {"a": 7.486, "b": 7.852, "c": 10.748}, "sites": [["Ag", "4a", 0, 0, 0], ["Ce", "4c", 0.25, 0.25, 0.25], ["Pa", "4b", 0, 0, 0.5], ["Pa", "4d", 0.25, 0.25, 0.75], ["O", "16k", 0.0029, 0.2129, 0.6321], ["O", "16k", 0.2328, 0.0065, 0.8737]], "relaxed_in": "r²SCAN", "starting_structure": "a calculated one from the Alexandria database"}, "ground_state": {"method": "r²SCAN", "program": "our DFT code", "energy_above_hull_meV_per_atom": 19, "magnetic_order": "antiferromagnetic"}, "notes_on_the_results": {"notes": ["The remaining notes are on the crystal's structure and ground state.", "The crystal's relaxation began in space group I-4m2 with 12 atoms in the primitive cell, and didn't keep that symmetry.", "Without a U, the gap in r²SCAN of a compound with moments on an open d shell can be several times too narrow."]}, "run_times": {"this_property": ["Our DFT code, r²SCAN single point with density of states (24 atoms, 90 k-points, 720-point k-mesh for the density of states, spin-polarised): 14 min on 16 vCPUs (Intel Xeon)."]}}